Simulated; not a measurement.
{"formula": "Mn5PdPt4", "space_group": "Pmmm", "property": "relaxed structure and formation energy", "method": {"name": "r²SCAN", "program": "our DFT code", "known_error": "On magnetic metals in our tests, it missed measured formation enthalpies by 0.08 eV per atom and volumes by 2% on average. Its competing phases and elements may have used any of our builds. Put on one zero, their energies agreed within 0.13 meV per atom in nine of ten, but about one magnetic run in fifty ended in another state."}, "notes": ["A learned potential took the relaxation's first steps, and DFT finished it. No distortion of lower symmetry was looked for, except any that an order of spins or orbitals brings, so the crystal may be unstable against one.", "The values with spin–orbit coupling rest on a further run, with no atom moved and the spins started along c. All the others leave it out. In our tests on six compounds, our DFT code and VASP differed by 0.01 eV per atom on average in the coupling's effect on the formation energy.", "The hull is built from a list of measured and predicted phases of these elements, in the same method. Most of those were relaxed by a learned potential and then loosely by DFT, which in a few left the potential's cell as it was.", "In our tests the cohesive energies of 22 transition metals missed by 0.4 eV per atom on average, and a compound carries its elements' errors in proportion.", "The states at the Fermi level are averaged over about 0.1 eV.", "A label such as Mn1 counts that element's sites, in the structure's order.", "The formation energy is relative to antiferromagnetic δ-Mn (lower in r²SCAN than its usual form), fcc Pd (ferromagnetic in r²SCAN, unlike the real metal; the moments lower that metal by about 10 meV per Pd atom) and fcc Pt.", "Our list of phases has no other structure of this formula, so none was compared.", "r²SCAN can give a metal moments that are too large, or that the real one lacks, and can choose the wrong order.", "r²SCAN's large moments on Mn made several metals' volumes over 5% too large in our tests."], "caution": "Some of these results are doubtful; see the notes after them.", "values": {"formation_energy_eV_per_atom": -0.72, "energy_above_hull_meV_per_atom": 1, "cohesive_energy_eV_per_atom": 5.02, "band_gap_eV": 0.0, "states_at_fermi_level_per_eV_per_atom": 0.09, "unenhanced_sommerfeld_coefficient_mJ_per_K2_per_mol_of_atoms": 0.21, "density_g_per_cm3": 13.13, "volume_Å3_per_atom": 14.69, "magnetic_order": "antiferromagnetic", "kind_of_order_is_decided_in_this_method": true, "net_moment_μB_per_formula_unit": 0.0, "formation_energy_with_spin_orbit_eV_per_atom": -0.703, "band_gap_with_spin_orbit_eV": 0.0, "states_at_fermi_level_with_spin_orbit_per_eV_per_atom": 0.09, "dimensions_of_bonding": 3, "is_polar": false, "nearest_neighbours_Å": {"Mn–Pt": 2.7, "Mn–Pd": 2.72}, "neighbours": {"Mn1": "8 Pt at 2.71 Å and 4 Mn (2 at 2.83 and 2 at 2.84 Å) [cuboctahedron]", "Mn2": "8 Pt (4 at 2.71 and 4 at 2.72 Å) and 4 Mn (3 at 2.83 and 1 at 2.84 Å) [cuboctahedron]", "Mn3": "4 Pt at 2.70 Å, 4 Pd at 2.72 Å and 4 Mn (3 at 2.83 and 1 at 2.85 Å) [cuboctahedron]", "Pd": "8 Mn at 2.72 Å, 2 Pt at 2.83 Å and 2 Pd at 2.83 Å [cuboctahedron]", "Pt1": "8 Mn at 2.71 Å and 4 Pt (2 at 2.83, 1 at 2.84 and 1 at 2.85 Å) [cuboctahedron]", "Pt2": "8 Mn (4 at 2.70 and 4 at 2.72 Å), 1 Pd at 2.83 Å and 3 Pt (2 at 2.83 and 1 at 2.85 Å) [cuboctahedron]"}, "lowest_mixture_of_other_formulas": [{"formula": "MnPt", "space_group": "P4/mmm", "share_of_atoms": 0.6, "formation_energy_eV_per_atom": -0.76, "structure_is_from": "the Materials Project"}, {"formula": "Mn2PdPt", "space_group": "I4/mmm", "share_of_atoms": 0.4, "formation_energy_eV_per_atom": -0.663, "structure_is_from": "the Materials Project"}], "energy_above_that_mixture_meV_per_atom": 1}, "structure": {"cell": {"a": 2.835, "b": 3.652, "c": 14.189}, "sites": [["Mn", "1a", 0, 0, 0], ["Mn", "2q", 0, 0, 0.2], ["Mn", "2q", 0, 0, 0.3994], ["Pd", "1h", 0.5, 0.5, 0.5], ["Pt", "2t", 0.5, 0.5, 0.0999], ["Pt", "2t", 0.5, 0.5, 0.3005]], "relaxed_in": "r²SCAN", "before_relaxation": {"source": "a calculated one from the Alexandria database", "space_group": "P4/mmm", "cell": {"a": 3.249, "c": 14.25}, "sites": [["Mn", "1a", 0, 0, 0], ["Mn", "2g", 0, 0, 0.1986], ["Mn", "2g", 0, 0, 0.3955], ["Pd", "1d", 0.5, 0.5, 0.5], ["Pt", "2h", 0.5, 0.5, 0.0995], ["Pt", "2h", 0.5, 0.5, 0.2992]]}}, "notes_on_the_results": {"notes": ["The crystal's relaxation began in space group P4/mmm with 10 atoms in the primitive cell, and didn't keep that symmetry.", "Against the structure on which the magnetic orders were first compared, the lowest one's relaxation strains the crystal by up to 14.3%.", "Its electrons could fill whole bands, but these overlap the next by at least 1.63 eV."]}, "run_times": {"relaxation_and_ground_state": ["The learned potential PET-OMat, first guess at the structure, which DFT may not use (10 atoms): 10 s on 4 vCPUs (AMD EPYC).", "Our DFT code, r²SCAN single point, 20 runs (spin-polarised): from 13 s (10 atoms, 64 k-points) to 41 s (10 atoms, 576 k-points) on 4 vCPUs, summing to 7.6 min.", "Our DFT code, r²SCAN single point, 32 runs (20 atoms, spin-polarised): from 10 s (128 k-points, light settings) to 38 s (280 k-points) on 16 vCPUs, summing to 8.8 min.", "Our DFT code, r²SCAN relaxation, 13 runs (spin-polarised): from 10 s (10 atoms, 288 k-points, 4 steps) to 70 s (20 atoms, 308 k-points, 4 steps) on 16 vCPUs, summing to 6.8 min.", "Our DFT code, r²SCAN single point with band energies (20 atoms, 308 k-points, bands at 150 k-points, spin-polarised): 78 s on 16 vCPUs (AMD EPYC).", "Our DFT code, r²SCAN single point with density of states (20 atoms, 70 k-points, 560-point k-mesh for the density of states, spin-polarised): 38 s on 16 vCPUs (AMD EPYC).", "Our DFT code, r²SCAN+SOC single point with density of states (20 atoms, 70 k-points, 560-point k-mesh for the density of states): 2.2 min on 16 vCPUs (AMD EPYC).", "Together these used 5.8 vCPU-hours."]}}